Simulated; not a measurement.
{"formula": "Ho2NiB4O10", "space_group": "P2_1/c", "property": "band gap and magnetic moments under pressure", "method": {"name": "r²SCAN+U (U = 2.4 eV on Ni), from cells of slightly less and more volume with the shape and atoms relaxed, at 0 K", "program": "our DFT code", "known_error": "In our tests of r²SCAN on nine mostly stiff crystals without moments, the gap's dE/d ln V was on average 1.0 eV from the measured one and its dE/dP 7 meV per GPa, though a soft crystal's error per GPa can be many times that, and those tests say nothing of a magnet's slopes; none of those tests used our PAW files with 4f in the core."}, "notes": ["With 4f held in the core, the band edges are those of the other electrons, and the real crystal may have a 4f level between them.", "The remaining notes are on the crystal's structure and ground state.", "Ho is calculated as trivalent, with its 4f electrons held in the core, so their moment and levels are left out. Its PAW file is pslibrary's, regenerated with an added f projector that was set by agreement with VASP.", "In our tests on oxides of divalent Mn or Ni, the gap in r²SCAN with a U was mostly too narrow, by up to 1.8 eV.", "r²SCAN+U can choose the wrong magnetic order, or give one to a crystal that really has none."], "caution": "The crystal's structure or ground state is in some doubt; see the notes after the results.", "structure": {"cell": {"a": 4.499, "b": 7.205, "c": 9.343, "beta": 91.28}, "sites": [["Ho", "4e", 0.0039, 0.1014, 0.6654], ["Ni", "2a", 0, 0, 0], ["B", "4e", 0.4633, 0.0961, 0.161], ["B", "4e", 0.472, 0.7349, 0.0849], ["O", "4e", 0.2231, 0.5965, 0.3334], ["O", "4e", 0.2502, 0.6079, 0.0392], ["O", "4e", 0.3217, 0.5925, 0.6427], ["O", "4e", 0.3259, 0.1702, 0.295], ["O", "4e", 0.3319, 0.2068, 0.0373]], "relaxed_in": "r²SCAN+U (U = 2.4 eV on Ni)", "starting_structure": "a measured one from the Crystallography Open Database"}, "values": {"gap_slope_with_pressure_meV_per_GPa": 9.6, "gap_slope_with_log_volume_eV": -2.06, "least_direct_gap_slope_with_log_volume_eV": -2.01, "log_moment_slope_with_log_volume": -0.02, "hydrostatic_bulk_modulus_GPa": 214}, "ground_state": {"method": "r²SCAN+U", "program": "our DFT code", "energy_above_hull_meV_per_atom": 0, "band_gap_eV": 3.94, "magnetic_order_without_4f_moments": "ferromagnetic", "kind_of_order_is_decided_in_this_method": false}, "notes_on_the_results": {"notes": ["With 2% less and more volume (steps of 0.02 in ln V), and the shape and atoms relaxed, in the same magnetic order, the pressure changes by +4.48 and −4.09 GPa, which is a bulk modulus of 214 GPa. Each 1% of volume changes a by 0.34%, b by 0.38% and c by 0.27%, and the angles too.", "The r²SCAN+U gap changes by +39 meV when squeezed and by −43 meV when stretched, so dE/d ln V is −2.06 eV and dE/dP is 9.6 meV per GPa.", "The least direct gap changes by +39 meV when squeezed and by −41 meV when stretched, so its dE/d ln V is −2.01 eV and its dE/dP is 9.4 meV per GPa.", "The integral of the spin density's size, which is 0.12 μB per atom, changes by +0.04% when squeezed and by −0.04% when stretched, so d ln m/d ln V is −0.02. The net moment doesn't change.", "The remaining notes are on the crystal's structure and ground state.", "The magnetic order is undecided, since the lowest states are too close to rank with confidence.", "The gap depends on the order: in r²SCAN+U and on the same k-points, another state, with opposed spins and no net moment, has a gap that is 0.09 eV wider."]}, "run_times": {"this_property": ["Our DFT code, r²SCAN+U relaxation in a fixed cell, 7 runs (34 atoms, 120 k-points, spin-polarised): from 36 s (1 step) to 2.1 min (5 steps) on 16 vCPUs (AMD EPYC), summing to 8.2 min.", "Our DFT code, r²SCAN+U single point with band energies, 3 runs (34 atoms, 120 k-points, bands at 48 k-points, spin-polarised): 37 to 42 s each on 16 vCPUs (AMD EPYC), summing to 1.9 min.", "Together these used 2.7 vCPU-hours."]}}